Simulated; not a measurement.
{"formula": "Sr8Sn2Ge", "space_group": "C2/m", "property": "magnetic ground state among collinear orders", "method": {"name": "r²SCAN", "program": "dft", "known_error": "On metals with no moment on V to Ni or in an f shell in our tests, it told rightly whether a magnet has a net moment or is an antiferromagnet in 4 of 7, gave moments to 7 of 18 that have no magnetic order, and made weak magnets' moments several times too large. Its competing phases and elements may have used any of our builds. Put on one zero, their energies agreed within 0.13 meV per atom in nine of ten, but about one magnetic run in fifty ended in another state."}, "notes": ["The moments are spins alone, and a site's is that within a sphere whose radius is about 0.4 of its atom's shortest bond.", "A label such as Sr1 counts that element's sites, in the structure's order.", "The values with spin–orbit coupling rest on a further run, with no atom moved and the spins started along c. All the others leave it out.", "The polarisation is averaged over about 0.1 eV."], "caution": "Some of these results are doubtful; see the notes after them.", "values": {"magnetic_order": "ferromagnetic", "kind_of_order_is_decided_in_this_method": false, "net_moment_μB_per_formula_unit": 3.84, "magnetisation_T": 0.1, "site_moments_μB": {"Sr1": 0.16, "Sr2": 0.11, "Sr3": 0.14, "Sr4": 0.1}, "spin_polarisation_at_fermi_level_percent": 70, "with_spin_orbit": {"sizes_of_spin_moments_μB": {"Sr": 0.13}, "net_spin_moment_μB_per_formula_unit": 3.88}, "without_it_on_the_same_k_points": {"sizes_of_spin_moments_μB": {"Sr": 0.13}, "net_spin_moment_μB_per_formula_unit": 3.89}, "list_of_orders": [{"order": "parallel spins", "energy_meV_per_magnetic_atom": 0}, {"order": "parallel spins (0.1 μB on Sr)", "energy_meV_per_magnetic_atom": 8.4}, {"order": "no moments", "energy_meV_per_magnetic_atom": 41}]}, "structure": {"cell": {"a": 21.747, "b": 5.48, "c": 7.578, "beta": 105.49}, "sites": [["Sr", "4i", 0.0907, 0, 0.4341], ["Sr", "4i", 0.1567, 0, 0.9789], ["Sr", "4i", 0.2777, 0, 0.6802], ["Sr", "4i", 0.4685, 0, 0.1962], ["Sn", "4i", 0.3202, 0, 0.2743], ["Ge", "2a", 0, 0, 0]], "relaxed_in": "r²SCAN", "starting_structure": "a calculated one from the Alexandria database"}, "ground_state": {"method": "r²SCAN", "program": "dft", "energy_above_hull_meV_per_atom": 95}, "notes_on_the_results": {"notes": ["A rougher run with slight opposed spins ended close enough in energy to parallel spins that those may not be the lowest, so the kind of order isn't decided.", "By their coarse meshes of k-points, the list's energies can be several meV off.", "DFT often gives a metal weak moments that the real one lacks, so this one's may not be real.", "This is the lowest state found from 13 collinear starts. The list's distances and energies, per Sr, are from rougher runs with fewer k-points, on the structure relaxed from parallel spins. With the two compared states relaxed and with the full k-points, the best other state lies 24 meV per Sr higher. Most of the moment lies outside the spheres of the atoms that count as magnetic, so these energies aren't couplings between those atoms' spins. One rougher run, whose opposed spins are slight within the atomic spheres, ended 4.4 meV per Sr above parallel spins, and isn't counted among the other states. So parallel spins may lead by less or not at all."]}}